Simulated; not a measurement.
{"formula": "MgPdAgIn", "space_group": "F-43m", "property": "phonon-limited electrical resistivity", "method": {"name": "Harmonic phonons and their coupling to the electrons by linear response in r²SCAN, without spin–orbit coupling, and then the Boltzmann equation, whose result our own script scales to the converged plasma energy", "program": "dft", "known_error": "In our tests it gave 0.35 to 1.6 times the measured resistivities of 37 compounds, and typically 0.85 times."}, "notes": ["The mesh of phonons stands for a supercell 14 Å wide. The electrons' smearing of 0.4 eV, with which the phonons were calculated, can hide a weak charge-density wave. For the sums over the Fermi surface, the phonons and their coupling were interpolated onto a much denser mesh.", "The wire is a square one along an edge of the cubic cell, whose walls scatter every electron diffusely. Wires in other directions may differ: in our two tests on cubic metals, they gave up to 7% more in NiAl, and about twice as much in ReO₃.", "In our tests on 20 superconductors, λ in r²SCAN was typically 1.5 times the value inferred from experiment."], "caution": "Some of these results are doubtful; see the notes after them.", "structure": {"cell": {"a": 6.549}, "sites": [["Mg", "4a", 0, 0, 0], ["Pd", "4c", 0.25, 0.25, 0.25], ["Ag", "4d", 0.75, 0.75, 0.75], ["In", "4b", 0.5, 0.5, 0.5]], "relaxed_in": "r²SCAN", "starting_structure": "a calculated one from the Open Quantum Materials Database"}, "values": {"resistivity_300K_microohm_cm": 6.2, "resistivity_rise_300K_percent_per_K": 0.35, "resistivity_77K_microohm_cm": 1.3, "resistivity_of_8nm_wire_along_best_of_three_axes_300K_microohm_cm": 18, "current_weighted_mean_free_path_300K_nm": 16, "drude_lifetime_300K_fs": 12, "electronic_thermal_conductivity_by_wiedemann_franz_300K_W_per_m_K": 120, "plasma_energy_eV": 8.2, "root_mean_square_fermi_speed_1e6_m_per_s": 1.26, "states_of_both_spins_at_fermi_level_per_eV_per_atom": 0.28, "electron_phonon_coupling_lambda": 0.33, "transport_electron_phonon_coupling": 0.37, "phonon_energy_below_which_half_of_the_transport_coupling_lies_meV": 8.9, "phonon_energy_below_which_half_of_the_resistivity_at_77K_lies_meV": 8.4}, "ground_state": {"method": "r²SCAN", "program": "dft", "energy_above_hull_meV_per_atom": 9, "magnetic_order": "none"}, "notes_on_the_results": {"notes": ["In μΩ cm, the resistivity is 1207 times the transport coupling, λ_tr, over the square of the plasma energy in eV, times 0.98 for how fully 300 K excites the phonons, and times 0.95 for the rest: the current favours the states that scatter least, and the bands change within kT of the Fermi level. The rise with temperature and the value at 77 K are by Ziman's formula, which at 77 K lay 10 to 80% above the full Boltzmann equation in our tests.", "The mean free path isn't scaled to the converged plasma energy, and its convergence with the mesh for the Fermi surface wasn't checked. With an eighth of the points on the mesh for the Fermi surface, the resistivity comes out within 1%, and the wire's differs by under 1%. The full mesh's density of states is within 3% of the converged one. The phonons' own mesh wasn't refined. The phonons were calculated directly at none of the wavevectors that would double the primitive cell, so an instability there could be missed."]}, "run_times": {"this_property": ["r²SCAN single point (4 atoms, 5×5×5 k-mesh): 6 s on 4 vCPUs (Intel Xeon).", "r²SCAN relaxation, 2 runs (4 atoms, 4 steps): 9 s (8×8×8 k-mesh) and 24 s (14×14×14 k-mesh) on 4 vCPUs (Intel Xeon).", "r²SCAN DFPT electron–phonon coupling with its ground state, Boltzmann resistivity and Eliashberg equations (4 atoms, 9×9×9 k-mesh, 3×3×3 q-mesh, 22×22×22 fine k- and q-mesh): 6.8 min on 16 vCPUs (Intel Xeon).", "Together these used 1.8 vCPU-hours."]}}